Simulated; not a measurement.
{"material": "amorphous BeO on SiGe", "family": "amorphous insulators on silicon, germanium and other cubic channels", "design": {"channel": "SiGe", "host": "Be", "guest": null, "share": 0.4, "nitrogen": 0}, "what": "one periodic stack of amorphous BeO and SiGe(001), with two interfaces", "formula": "Be88Ge44O104Si44", "method": "A stack is periodic, with two abrupt interfaces on SiGe(001), and has no native oxide, interlayer, hydrogen or fixed charge. The insulator has just enough extra anions to take the electrons of the faces' cut bonds. The channel is an unstrained, ordered cell of eight atoms, and not a random alloy. The insulator was melted and quenched between the faces by the learned potential PET-MAD, with every mass set to 25 u, under restraints that keep the channel whole, its back bonds free of anions, the anions apart and the film unpolarised. Then r²SCAN relaxed it for up to about eight steps at one k-point, with the channel's inner planes held, and lined up the two sides by the potentials at their atoms. The insulator's edges are medians over 6 cells of the glass alone, which PET-MAD quenched and r²SCAN relaxed. They are from PBE0 with 1/ε∞ of exact exchange, in one snapshot of PET-MAD's zero-point and 300 K vibrations. The channel's edges are HSE06's at r²SCAN's lattice, with the valence edge raised as spin–orbit coupling raises r²SCAN's. The code is our DFT code, but for the channel's lattice and spin–orbit shift and the glass's ε∞, which are VASP's.", "check_against_measurements": {"summary": "This method failed its check, against internal photoemission from one group on 12 channels and photoemission from seven groups on silicon. Between channels, a change in the insulator's conduction edge over the channel's valence edge was 0.68 eV off (root mean square), where 0.5 was allowed and predicting no change gives 0.70. A change of insulator was 0.69 eV off for electrons, against 0.64, and 0.87 for holes, against 0.92. Without silica, both were about twice as far off as predicting no change. Against internal photoemission, the conduction edges of insulators other than silica lay 0.5 eV too low on silicon, on average, and 0.5 eV too high on germanium. Barriers for holes were 0.7 eV too high on average, and Al₂O₃'s and HfO₂'s on silicon 0.9 to 2.3 eV too high. Nine of the alloy channels weren't compared, SiGe among them. The channel's gap, which the barrier for electrons subtracts, is unchecked, as are the density, the permittivity and the bonds.", "properties": {}}, "caveats": ["The potential feels no long-range field, and it sets where the ions near the interface end up, and so the interface's dipole. Melting eight pairs again in r²SCAN moved their mean barriers by up to 0.7 eV, and the standard errors leave that out.", "A stack has a gap if r²SCAN gives it over 0.3 eV at its one k-point. The others are averaged in, and the mean is unsound if they are the majority.", "By our own rule, a cell is partly crystallised if its cations' strongest Bragg peak is over half a perfect crystal's. Glassy ones have 0.15 to 0.4 of it, and some lie between.", "The hybrid's gaps of these glasses can miss those of real films by about 2 eV either way. Silica's is 9.9 eV against a measured 8.9 (Afanas'ev and Stesmans, 2000)."], "this_stack": {"electron_barrier_ev": 4.231, "hole_barrier_ev": 3.223, "r2scan_gap_at_one_k_point_ev": 1.001}, "mean_of_all_stacks": {"electron_barrier_ev": 3.646, "hole_barrier_ev": 3.808, "percent_with_a_gap": 80.0}, "partly_crystallised": false, "strongest_bragg_peak_of_the_cations": 0.115, "mean_atom_of_the_channel_faces": {"bonds_to_insulator_anions": 2.062, "bonds_to_insulator_cations": 0.125, "bonds_along_the_face": 0.0, "share_with_under_four_bonds": 0.0}, "largest_force_left_ev_angstrom": 0.095, "quench_ps": 14.4, "structure_from_learned_potential": {"lattice_angstrom": [[11.106, 0.0, 0.0], [0.0, 11.106, 0.0], [0.0, 0.0, 29.893]], "sites_fractional": [["Si", 0.0221, 0.0338, 0.4653], ["Ge", 0.2247, 0.2482, 0.4574], ["Si", 0.0163, 0.5047, 0.4638], ["Ge", 0.264, 0.7792, 0.458], ["Si", 0.4993, 0.9937, 0.4727], ["Ge", 0.7216, 0.2317, 0.4637], ["Si", 0.5081, 0.5147, 0.4739], ["Ge", 0.723, 0.7416, 0.456], ["Si", 0.1133, 0.3817, 0.4115], ["Ge", 0.3836, 0.124, 0.4226], ["Si", 0.1152, 0.8887, 0.4171], ["Ge", 0.3822, 0.6236, 0.4204], ["Si", 0.61, 0.3795, 0.4216], ["Ge", 0.8766, 0.1297, 0.4185], ["Si", 0.6063, 0.8847, 0.4158], ["Ge", 0.8809, 0.6215, 0.4191], ["Si", 0.9978, 0.2488, 0.3696], ["Ge", 0.2511, 0.0059, 0.3725], ["Si", 0.0014, 0.752, 0.3725], ["Ge", 0.2509, 0.5037, 0.3714], ["Si", 0.4998, 0.2502, 0.3734], ["Ge", 0.748, 0.0014, 0.3723], ["Si", 0.5002, 0.7474, 0.371], ["Ge", 0.7435, 0.4986, 0.3738], ["Si", 0.1223, 0.125, 0.3251], ["Ge", 0.3778, 0.375, 0.3251], ["Si", 0.1223, 0.625, 0.3251], ["Ge", 0.3778, 0.875, 0.3251], ["Si", 0.6223, 0.125, 0.3251], ["Ge", 0.8778, 0.375, 0.3251], ["Si", 0.6223, 0.625, 0.3251], ["Ge", 0.8778, 0.875, 0.3251], ["Si", 0.0027, 0.0, 0.2786], ["Ge", 0.2472, 0.25, 0.2786], ["Si", 0.0027, 0.5, 0.2786], ["Ge", 0.2472, 0.75, 0.2786], ["Si", 0.5027, 0.0, 0.2786], ["Ge", 0.7472, 0.25, 0.2786], ["Si", 0.5027, 0.5, 0.2786], ["Ge", 0.7472, 0.75, 0.2786], ["Si", 0.1223, 0.375, 0.2322], ["Ge", 0.3778, 0.125, 0.2322], ["Si", 0.1223, 0.875, 0.2322], ["Ge", 0.3778, 0.625, 0.2322], ["Si", 0.6223, 0.375, 0.2322], ["Ge", 0.8778, 0.125, 0.2322], ["Si", 0.6223, 0.875, 0.2322], ["Ge", 0.8778, 0.625, 0.2322], ["Si", 0.0027, 0.25, 0.1858], ["Ge", 0.2472, 0.0, 0.1858], ["Si", 0.0027, 0.75, 0.1858], ["Ge", 0.2472, 0.5, 0.1858], ["Si", 0.5027, 0.25, 0.1858], ["Ge", 0.7472, 0.0, 0.1858], ["Si", 0.5027, 0.75, 0.1858], ["Ge", 0.7472, 0.5, 0.1858], ["Si", 0.1223, 0.125, 0.1393], ["Ge", 0.3778, 0.375, 0.1393], ["Si", 0.1223, 0.625, 0.1393], ["Ge", 0.3778, 0.875, 0.1393], ["Si", 0.6223, 0.125, 0.1393], ["Ge", 0.8778, 0.375, 0.1393], ["Si", 0.6223, 0.625, 0.1393], ["Ge", 0.8778, 0.875, 0.1393], ["Si", 0.0124, 0.9948, 0.0919], ["Ge", 0.2507, 0.2474, 0.0907], ["Si", 0.003, 0.5028, 0.0935], ["Ge", 0.2574, 0.7441, 0.0902], ["Si", 0.4988, 0.0047, 0.0945], ["Ge", 0.7574, 0.239, 0.0968], ["Si", 0.5035, 0.5014, 0.0921], ["Ge", 0.7456, 0.7525, 0.0924], ["Si", 0.1311, 0.3847, 0.0475], ["Ge", 0.385, 0.1224, 0.0431], ["Si", 0.1323, 0.871, 0.0438], ["Ge", 0.4036, 0.6347, 0.0393], ["Si", 0.6262, 0.3601, 0.0555], ["Ge", 0.8992, 0.1347, 0.0489], ["Si", 0.6243, 0.8901, 0.0496], ["Ge", 0.8806, 0.6311, 0.0472], ["Si", 0.9911, 0.2857, 0.0027], ["Ge", 0.2737, 0.9815, 0.9954], ["Si", 0.0292, 0.7246, 0.0005], ["Ge", 0.2478, 0.5183, 0.9992], ["Si", 0.5403, 0.2282, 0.0039], ["Ge", 0.7552, 0.0197, 0.0073], ["Si", 0.5093, 0.7961, 0.9942], ["Ge", 0.7542, 0.4794, 0.0118], ["Be", 0.1039, 0.2171, 0.6788], ["Be", 0.6172, 0.093, 0.5367], ["O", 0.5229, 0.9785, 0.7597], ["Be", 0.3076, 0.8446, 0.6879], ["O", 0.4274, 0.5851, 0.6958], ["Be", 0.8095, 0.8464, 0.7714], ["Be", 0.6787, 0.5558, 0.8457], ["O", 0.82, 0.5841, 0.7184], ["O", 0.0637, 0.2565, 0.7272], ["Be", 0.4101, 0.8523, 0.6154], ["O", 0.9151, 0.7627, 0.7638], ["Be", 0.1608, 0.2318, 0.7664], ["O", 0.7694, 0.2703, 0.5173], ["Be", 0.6793, 0.9082, 0.5339], ["Be", 0.4215, 0.2168, 0.5723], ["Be", 0.6566, 0.5769, 0.7184], ["O", 0.7665, 0.2071, 0.8489], ["O", 0.4183, 0.6654, 0.9162], ["Be", 0.0423, 0.0425, 0.7707], ["O", 0.6038, 0.7021, 0.7366], ["Be", 0.1752, 0.9558, 0.9029], ["O", 0.8447, 0.9971, 0.8443], ["Be", 0.5492, 0.3541, 0.768], ["O", 0.4536, 0.5577, 0.61], ["Be", 0.3239, 0.8615, 0.5311], ["O", 0.1762, 0.4613, 0.8652], ["O", 0.6702, 0.1128, 0.7881], ["O", 0.6079, 0.4005, 0.5953], ["Be", 0.7922, 0.3418, 0.8714], ["Be", 0.1891, 0.7376, 0.6454], ["O", 0.6118, 0.1183, 0.4817], ["O", 0.372, 0.8981, 0.4821], ["Be", 0.3665, 0.6135, 0.6484], ["Be", 0.3344, 0.3384, 0.6395], ["O", 0.9763, 0.7693, 0.9535], ["Be", 0.4687, 0.451, 0.5763], ["O", 0.1686, 0.1053, 0.7801], ["Be", 0.9457, 0.2248, 0.9207], ["O", 0.5578, 0.1832, 0.5697], ["Be", 0.0989, 0.9634, 0.6888], ["O", 0.2199, 0.0394, 0.8645], ["Be", 0.9191, 0.2384, 0.743], ["O", 0.6991, 0.8333, 0.807], ["O", 0.869, 0.6016, 0.6282], ["Be", 0.2457, 0.4287, 0.8204], ["Be", 0.5512, 0.6992, 0.9094], ["Be", 0.3528, 0.7875, 0.9044], ["O", 0.4436, 0.8713, 0.8761], ["Be", 0.7162, 0.1231, 0.6728], ["O", 0.6602, 0.9736, 0.8904], ["Be", 0.0921, 0.7776, 0.8987], ["O", 0.2172, 0.5336, 0.5583], ["O", 0.847, 0.4114, 0.5778], ["O", 0.8603, 0.408, 0.6697], ["Be", 0.861, 0.2644, 0.6597], ["O", 0.4938, 0.2389, 0.7476], ["O", 0.571, 0.3305, 0.8194], ["Be", 0.4773, 0.4608, 0.7018], ["O", 0.7851, 0.4634, 0.8389], ["O", 0.6962, 0.3284, 0.9164], ["Be", 0.0975, 0.324, 0.6175], ["O", 0.7491, 0.2044, 0.6257], ["Be", 0.6447, 0.2617, 0.5971], ["Be", 0.9122, 0.8806, 0.929], ["Be", 0.0726, 0.5551, 0.853], ["O", 0.369, 0.7141, 0.8134], ["Be", 0.0764, 0.5986, 0.764], ["O", 0.7728, 0.9509, 0.7424], ["O", 0.6912, 0.5987, 0.5723], ["O", 0.3674, 0.3481, 0.5855], ["Be", 0.2929, 0.423, 0.5427], ["O", 0.2256, 0.038, 0.9447], ["Be", 0.2106, 0.2109, 0.5424], ["O", 0.0286, 0.6657, 0.8807], ["Be", 0.5125, 0.9907, 0.8895], ["O", 0.5515, 0.9561, 0.524], ["Be", 0.9101, 0.6829, 0.9084], ["Be", 0.3405, 0.0459, 0.5846], ["O", 0.8021, 0.9258, 0.9635], ["O", 0.3748, 0.1128, 0.6294], ["O", 0.4468, 0.1075, 0.9031], ["O", 0.7425, 0.0178, 0.5559], ["Be", 0.2137, 0.0099, 0.8138], ["O", 0.3628, 0.9866, 0.696], ["O", 0.9949, 0.2385, 0.6432], ["O", 0.6578, 0.1479, 0.9822], ["Be", 0.0248, 0.1511, 0.6041], ["Be", 0.7766, 0.0828, 0.8806], ["O", 0.3399, 0.9114, 0.5769], ["O", 0.0033, 0.9864, 0.7239], ["O", 0.2203, 0.8168, 0.9061], ["O", 0.9157, 0.7841, 0.6738], ["O", 0.729, 0.7873, 0.5157], ["Be", 0.6226, 0.7192, 0.7873], ["Be", 0.7089, 0.8713, 0.9275], ["Be", 0.7976, 0.5351, 0.6685], ["O", 0.1169, 0.2272, 0.5783], ["O", 0.1235, 0.1323, 0.4823], ["O", 0.2918, 0.2626, 0.9037], ["Be", 0.8187, 0.8621, 0.6533], ["O", 0.881, 0.3837, 0.9853], ["O", 0.0545, 0.9274, 0.8072], ["Be", 0.3969, 0.932, 0.7473], ["O", 0.5746, 0.1246, 0.6848], ["O", 0.6534, 0.6226, 0.8908], ["O", 0.0416, 0.2278, 0.9582], ["O", 0.755, 0.9916, 0.6495], ["O", 0.9465, 0.421, 0.4973], ["O", 0.8143, 0.805, 0.8964], ["Be", 0.148, 0.5681, 0.6041], ["O", 0.4447, 0.3493, 0.6719], ["O", 0.6485, 0.5106, 0.9674], ["Be", 0.7978, 0.0743, 0.6068], ["O", 0.152, 0.0847, 0.6682], ["Be", 0.2849, 0.0704, 0.6663], ["O", 0.8367, 0.1364, 0.9245], ["O", 0.4913, 0.3003, 0.9607], ["O", 0.0117, 0.5401, 0.8058], ["Be", 0.8857, 0.0163, 0.5466], ["Be", 0.8749, 0.0459, 0.7297], ["Be", 0.3932, 0.5308, 0.9162], ["Be", 0.7223, 0.4641, 0.5769], ["O", 0.1249, 0.6196, 0.9897], ["Be", 0.6723, 0.6653, 0.531], ["Be", 0.3853, 0.8451, 0.8294], ["Be", 0.2318, 0.3865, 0.9039], ["O", 0.9185, 0.1288, 0.7774], ["O", 0.4849, 0.4374, 0.8962], ["Be", 0.4802, 0.4058, 0.8455], ["Be", 0.5028, 0.2427, 0.6968], ["Be", 0.737, 0.6589, 0.6175], ["O", 0.5199, 0.9229, 0.6331], ["Be", 0.1426, 0.4734, 0.6692], ["Be", 0.6565, 0.9654, 0.7726], ["O", 0.1099, 0.6035, 0.4815], ["O", 0.3094, 0.9166, 0.794], ["Be", 0.2918, 0.1167, 0.8979], ["O", 0.2845, 0.4747, 0.9436], ["O", 0.3926, 0.8749, 0.9791], ["O", 0.2018, 0.3302, 0.6584], ["O", 0.0584, 0.4606, 0.6207], ["Be", 0.043, 0.8129, 0.7762], ["Be", 0.8117, 0.1124, 0.8089], ["Be", 0.9085, 0.4644, 0.7175], ["O", 0.2388, 0.3236, 0.5099], ["Be", 0.7508, 0.8853, 0.8551], ["O", 0.2457, 0.7521, 0.5175], ["Be", 0.9191, 0.467, 0.6179], ["O", 0.0861, 0.7015, 0.611], ["O", 0.1462, 0.7186, 0.77], ["O", 0.3434, 0.7612, 0.6435], ["O", 0.7281, 0.796, 0.6213], ["O", 0.9236, 0.3455, 0.8967], ["Be", 0.2816, 0.7672, 0.7748], ["Be", 0.1828, 0.6273, 0.5242], ["Be", 0.8673, 0.3603, 0.531], ["O", 0.024, 0.9191, 0.8969], ["Be", 0.0674, 0.3882, 0.7514], ["O", 0.5815, 0.6082, 0.8141], ["Be", 0.8865, 0.7113, 0.7171], ["O", 0.8571, 0.5673, 0.9313], ["Be", 0.6509, 0.2204, 0.8207], ["Be", 0.9797, 0.9517, 0.8489], ["O", 0.9068, 0.3782, 0.7611], ["Be", 0.4225, 0.2386, 0.9187], ["O", 0.8295, 0.1751, 0.7033], ["Be", 0.4754, 0.0355, 0.6613], ["O", 0.9331, 0.0575, 0.5912], ["O", 0.3277, 0.1357, 0.5469], ["Be", 0.5816, 0.3963, 0.9323], ["O", 0.6635, 0.5719, 0.6597], ["Be", 0.574, 0.5172, 0.627], ["Be", 0.7212, 0.5734, 0.9295], ["O", 0.061, 0.5062, 0.7191], ["Be", 0.8971, 0.4366, 0.9328], ["O", 0.5991, 0.7856, 0.9499], ["O", 0.4467, 0.472, 0.5204], ["Be", 0.7283, 0.2115, 0.9396], ["O", 0.3704, 0.7901, 0.7317], ["O", 0.6178, 0.6166, 0.4854], ["O", 0.1683, 0.8452, 0.6797], ["O", 0.3811, 0.4718, 0.8185], ["Be", 0.8921, 0.4634, 0.804], ["Be", 0.4404, 0.5983, 0.8144], ["O", 0.949, 0.9744, 0.5053], ["Be", 0.5561, 0.1141, 0.7513], ["Be", 0.47, 0.6966, 0.7206], ["Be", 0.6505, 0.9044, 0.6318], ["Be", 0.9663, 0.7014, 0.6349], ["O", 0.5868, 0.4541, 0.7347], ["O", 0.1806, 0.3616, 0.7829], ["O", 0.2273, 0.5755, 0.6509]]}, "structure_after_r2scan": {"lattice_angstrom": [[11.106, 0.0, 0.0], [0.0, 11.106, 0.0], [0.0, 0.0, 29.893]], "sites_fractional": [["Si", 0.0194, 0.0277, 0.4645], ["Ge", 0.2201, 0.2458, 0.4575], ["Si", 0.0122, 0.5011, 0.4631], ["Ge", 0.2662, 0.7758, 0.4559], ["Si", 0.5002, 0.9899, 0.4708], ["Ge", 0.7211, 0.2277, 0.4623], ["Si", 0.5152, 0.5125, 0.4718], ["Ge", 0.7246, 0.7417, 0.4553], ["Si", 0.1116, 0.3789, 0.4113], ["Ge", 0.3811, 0.1256, 0.4236], ["Si", 0.1157, 0.8844, 0.4171], ["Ge", 0.3829, 0.6205, 0.42], ["Si", 0.6131, 0.3763, 0.4207], ["Ge", 0.8761, 0.1275, 0.4181], ["Si", 0.6078, 0.8817, 0.415], ["Ge", 0.8804, 0.6231, 0.4191], ["Si", 0.9963, 0.2472, 0.369], ["Ge", 0.2504, 0.0052, 0.3726], ["Si", 0.001, 0.7511, 0.3718], ["Ge", 0.2497, 0.5013, 0.3711], ["Si", 0.4987, 0.2493, 0.3729], ["Ge", 0.7482, 0.9999, 0.3715], ["Si", 0.4994, 0.7458, 0.3703], ["Ge", 0.7441, 0.4988, 0.3731], ["Si", 0.1223, 0.125, 0.3251], ["Ge", 0.3778, 0.375, 0.3251], ["Si", 0.1223, 0.625, 0.3251], ["Ge", 0.3778, 0.875, 0.3251], ["Si", 0.6223, 0.125, 0.3251], ["Ge", 0.8778, 0.375, 0.3251], ["Si", 0.6223, 0.625, 0.3251], ["Ge", 0.8778, 0.875, 0.3251], ["Si", 0.0027, 0.0, 0.2786], ["Ge", 0.2472, 0.25, 0.2786], ["Si", 0.0027, 0.5, 0.2786], ["Ge", 0.2472, 0.75, 0.2786], ["Si", 0.5027, 0.0, 0.2786], ["Ge", 0.7472, 0.25, 0.2786], ["Si", 0.5027, 0.5, 0.2786], ["Ge", 0.7472, 0.75, 0.2786], ["Si", 0.1223, 0.375, 0.2322], ["Ge", 0.3778, 0.125, 0.2322], ["Si", 0.1223, 0.875, 0.2322], ["Ge", 0.3778, 0.625, 0.2322], ["Si", 0.6223, 0.375, 0.2322], ["Ge", 0.8778, 0.125, 0.2322], ["Si", 0.6223, 0.875, 0.2322], ["Ge", 0.8778, 0.625, 0.2322], ["Si", 0.0027, 0.25, 0.1858], ["Ge", 0.2472, 0.0, 0.1858], ["Si", 0.0027, 0.75, 0.1858], ["Ge", 0.2472, 0.5, 0.1858], ["Si", 0.5027, 0.25, 0.1858], ["Ge", 0.7472, 0.0, 0.1858], ["Si", 0.5027, 0.75, 0.1858], ["Ge", 0.7472, 0.5, 0.1858], ["Si", 0.1223, 0.125, 0.1393], ["Ge", 0.3778, 0.375, 0.1393], ["Si", 0.1223, 0.625, 0.1393], ["Ge", 0.3778, 0.875, 0.1393], ["Si", 0.6223, 0.125, 0.1393], ["Ge", 0.8778, 0.375, 0.1393], ["Si", 0.6223, 0.625, 0.1393], ["Ge", 0.8778, 0.875, 0.1393], ["Si", 0.0101, 0.996, 0.0919], ["Ge", 0.2502, 0.2467, 0.0911], ["Si", 0.0012, 0.5027, 0.0931], ["Ge", 0.2567, 0.7438, 0.0902], ["Si", 0.4983, 0.0035, 0.0945], ["Ge", 0.756, 0.2391, 0.0968], ["Si", 0.5022, 0.5012, 0.0923], ["Ge", 0.7462, 0.7514, 0.0926], ["Si", 0.1261, 0.3797, 0.0473], ["Ge", 0.38, 0.1182, 0.0428], ["Si", 0.1286, 0.869, 0.0441], ["Ge", 0.3989, 0.6299, 0.0382], ["Si", 0.6218, 0.3573, 0.0553], ["Ge", 0.8935, 0.1316, 0.0476], ["Si", 0.6202, 0.8848, 0.0495], ["Ge", 0.8758, 0.6285, 0.0453], ["Si", 0.9856, 0.2825, 0.002], ["Ge", 0.2683, 0.9763, 0.9948], ["Si", 0.0279, 0.7219, 0.0004], ["Ge", 0.2412, 0.5125, 0.9994], ["Si", 0.5346, 0.2244, 0.004], ["Ge", 0.7494, 0.0141, 0.0071], ["Si", 0.5017, 0.792, 0.9945], ["Ge", 0.7486, 0.4745, 0.0111], ["Be", 0.0906, 0.2094, 0.6782], ["Be", 0.6163, 0.0901, 0.5354], ["O", 0.5067, 0.9712, 0.7594], ["Be", 0.2924, 0.8369, 0.6873], ["O", 0.4173, 0.5764, 0.6947], ["Be", 0.7952, 0.8391, 0.7717], ["Be", 0.667, 0.547, 0.8456], ["O", 0.8091, 0.5764, 0.7179], ["O", 0.0511, 0.2454, 0.7268], ["Be", 0.3998, 0.8429, 0.6151], ["O", 0.9009, 0.7557, 0.7638], ["Be", 0.1478, 0.2202, 0.766], ["O", 0.768, 0.2622, 0.5162], ["Be", 0.6785, 0.904, 0.5339], ["Be", 0.4136, 0.2129, 0.5678], ["Be", 0.6437, 0.5683, 0.7182], ["O", 0.7604, 0.2005, 0.8494], ["O", 0.4076, 0.6583, 0.9167], ["Be", 0.0281, 0.032, 0.7693], ["O", 0.591, 0.6936, 0.7368], ["Be", 0.1624, 0.9486, 0.9024], ["O", 0.8331, 0.9885, 0.8447], ["Be", 0.5402, 0.3446, 0.7682], ["O", 0.442, 0.5505, 0.6088], ["Be", 0.3272, 0.8529, 0.529], ["O", 0.1673, 0.4542, 0.8649], ["O", 0.6519, 0.0997, 0.7931], ["O", 0.5984, 0.3931, 0.5958], ["Be", 0.7834, 0.3362, 0.8716], ["Be", 0.1759, 0.7292, 0.645], ["O", 0.6096, 0.1146, 0.4799], ["O", 0.3716, 0.8958, 0.4802], ["Be", 0.3543, 0.6048, 0.6475], ["Be", 0.3239, 0.3259, 0.6394], ["O", 0.9818, 0.7693, 0.9525], ["Be", 0.4593, 0.4477, 0.5734], ["O", 0.156, 0.0928, 0.7784], ["Be", 0.9387, 0.2205, 0.9201], ["O", 0.5497, 0.1784, 0.5674], ["Be", 0.08, 0.9526, 0.6865], ["O", 0.2101, 0.0308, 0.8636], ["Be", 0.9045, 0.2294, 0.7427], ["O", 0.685, 0.8243, 0.8075], ["O", 0.8572, 0.5946, 0.6275], ["Be", 0.2348, 0.4167, 0.8202], ["Be", 0.5406, 0.6913, 0.9097], ["Be", 0.3416, 0.7806, 0.9051], ["O", 0.4323, 0.8625, 0.8756], ["Be", 0.7015, 0.1169, 0.6711], ["O", 0.6501, 0.964, 0.8914], ["Be", 0.0795, 0.766, 0.9043], ["O", 0.205, 0.5276, 0.5586], ["O", 0.8366, 0.4073, 0.5763], ["O", 0.8481, 0.4008, 0.669], ["Be", 0.8487, 0.257, 0.6589], ["O", 0.4843, 0.2282, 0.7479], ["O", 0.561, 0.3212, 0.82], ["Be", 0.4635, 0.4512, 0.7027], ["O", 0.7746, 0.4564, 0.8385], ["O", 0.6868, 0.3215, 0.9159], ["Be", 0.0834, 0.3126, 0.6169], ["O", 0.7423, 0.1971, 0.6241], ["Be", 0.6342, 0.2544, 0.5975], ["Be", 0.9061, 0.8747, 0.9291], ["Be", 0.0641, 0.5486, 0.8523], ["O", 0.3573, 0.7033, 0.8127], ["Be", 0.0675, 0.5861, 0.7633], ["O", 0.7572, 0.9435, 0.7428], ["O", 0.6819, 0.5928, 0.5705], ["O", 0.3563, 0.3409, 0.5839], ["Be", 0.2621, 0.4058, 0.5486], ["O", 0.217, 0.0316, 0.9441], ["Be", 0.199, 0.1953, 0.5416], ["O", 0.0182, 0.6606, 0.8791], ["Be", 0.5023, 0.9809, 0.89], ["O", 0.5512, 0.9512, 0.5219], ["Be", 0.8934, 0.674, 0.9023], ["Be", 0.3353, 0.0377, 0.5821], ["O", 0.7954, 0.9182, 0.9633], ["O", 0.358, 0.1016, 0.6277], ["O", 0.4369, 0.0986, 0.9031], ["O", 0.7406, 0.0156, 0.5549], ["Be", 0.2, 0.999, 0.8132], ["O", 0.3437, 0.9799, 0.6952], ["O", 0.9828, 0.2315, 0.643], ["O", 0.6515, 0.1439, 0.9824], ["Be", 0.0295, 0.1273, 0.6108], ["Be", 0.7695, 0.0755, 0.8817], ["O", 0.3382, 0.9027, 0.5747], ["O", 0.9876, 0.9816, 0.7219], ["O", 0.2087, 0.8093, 0.9073], ["O", 0.9028, 0.7769, 0.6733], ["O", 0.7308, 0.7846, 0.5152], ["Be", 0.6094, 0.7091, 0.7876], ["Be", 0.701, 0.8623, 0.9282], ["Be", 0.7858, 0.5286, 0.6679], ["O", 0.1106, 0.2114, 0.5793], ["O", 0.1226, 0.1254, 0.4807], ["O", 0.2827, 0.2547, 0.9029], ["Be", 0.8078, 0.8557, 0.6518], ["O", 0.8764, 0.381, 0.9844], ["O", 0.0408, 0.9178, 0.8066], ["Be", 0.381, 0.9233, 0.7462], ["O", 0.5603, 0.1226, 0.6776], ["O", 0.6433, 0.6167, 0.8904], ["O", 0.0363, 0.2269, 0.9569], ["O", 0.7436, 0.9846, 0.6488], ["O", 0.9421, 0.4163, 0.4962], ["O", 0.8067, 0.7965, 0.8962], ["Be", 0.1344, 0.5614, 0.6043], ["O", 0.4314, 0.3401, 0.6726], ["O", 0.6415, 0.5036, 0.9667], ["Be", 0.7933, 0.0671, 0.6067], ["O", 0.1305, 0.0729, 0.6614], ["Be", 0.2661, 0.0577, 0.6631], ["O", 0.8294, 0.1316, 0.9251], ["O", 0.4829, 0.2929, 0.9602], ["O", 0.002, 0.5296, 0.8054], ["Be", 0.8857, 0.0097, 0.5476], ["Be", 0.8586, 0.0384, 0.7292], ["Be", 0.3832, 0.5236, 0.9165], ["Be", 0.7105, 0.4579, 0.5761], ["O", 0.1232, 0.6179, 0.9883], ["Be", 0.6737, 0.6614, 0.5294], ["Be", 0.3715, 0.8345, 0.8293], ["Be", 0.2213, 0.3784, 0.904], ["O", 0.9036, 0.1196, 0.7771], ["O", 0.4759, 0.4327, 0.896], ["Be", 0.469, 0.3966, 0.8458], ["Be", 0.4928, 0.2322, 0.6966], ["Be", 0.7241, 0.652, 0.6165], ["O", 0.5076, 0.9135, 0.634], ["Be", 0.1321, 0.4634, 0.6689], ["Be", 0.6408, 0.9561, 0.7724], ["O", 0.1093, 0.5971, 0.4804], ["O", 0.2954, 0.9052, 0.7935], ["Be", 0.2816, 0.1081, 0.8972], ["O", 0.2749, 0.4662, 0.9437], ["O", 0.3873, 0.8708, 0.9775], ["O", 0.19, 0.32, 0.6578], ["O", 0.0471, 0.4509, 0.6195], ["Be", 0.0299, 0.7994, 0.778], ["Be", 0.7999, 0.1023, 0.81], ["Be", 0.8965, 0.4558, 0.7171], ["O", 0.225, 0.3152, 0.5112], ["Be", 0.7378, 0.8778, 0.8552], ["O", 0.2514, 0.7423, 0.5152], ["Be", 0.9076, 0.4598, 0.6173], ["O", 0.0734, 0.6941, 0.6104], ["O", 0.1339, 0.7076, 0.7695], ["O", 0.3288, 0.7537, 0.6426], ["O", 0.7169, 0.79, 0.6196], ["O", 0.9147, 0.3409, 0.8963], ["Be", 0.2691, 0.7573, 0.7742], ["Be", 0.1823, 0.6209, 0.5229], ["Be", 0.8621, 0.3556, 0.5303], ["O", 0.0131, 0.9197, 0.8969], ["Be", 0.0556, 0.3768, 0.7511], ["O", 0.5692, 0.5969, 0.8139], ["Be", 0.8732, 0.7047, 0.7169], ["O", 0.8478, 0.5631, 0.9296], ["Be", 0.6416, 0.2126, 0.8237], ["Be", 0.9689, 0.9446, 0.8489], ["O", 0.8949, 0.3693, 0.7606], ["Be", 0.4115, 0.2282, 0.9195], ["O", 0.8142, 0.1684, 0.703], ["Be", 0.4614, 0.0304, 0.6597], ["O", 0.9298, 0.0422, 0.5937], ["O", 0.322, 0.1269, 0.544], ["Be", 0.5724, 0.3895, 0.9318], ["O", 0.6515, 0.5647, 0.659], ["Be", 0.5592, 0.5063, 0.628], ["Be", 0.7117, 0.5688, 0.9292], ["O", 0.0507, 0.4947, 0.7187], ["Be", 0.8908, 0.4331, 0.9322], ["O", 0.5914, 0.7768, 0.9503], ["O", 0.4631, 0.4678, 0.5186], ["Be", 0.7209, 0.2069, 0.94], ["O", 0.3571, 0.7815, 0.7305], ["O", 0.6243, 0.6161, 0.482], ["O", 0.153, 0.8362, 0.6792], ["O", 0.37, 0.4592, 0.8177], ["Be", 0.8817, 0.4538, 0.8037], ["Be", 0.4279, 0.5871, 0.8142], ["O", 0.9481, 0.9711, 0.5055], ["Be", 0.5335, 0.1064, 0.7622], ["Be", 0.4577, 0.6885, 0.7199], ["Be", 0.6384, 0.8971, 0.6322], ["Be", 0.9537, 0.6943, 0.6345], ["O", 0.5753, 0.4441, 0.7344], ["O", 0.1686, 0.3491, 0.7828], ["O", 0.2147, 0.5668, 0.6507]]}, "definitions": "The barrier for holes is the channel's valence edge less the insulator's, and that for electrons is the insulator's conduction edge less the channel's. By our own rule, the glass's valence edge passes over one filled level for every 20 anions, which in oxides usually puts it 0.2 to 0.7 eV under the highest, and with nitrogen can put it further. Its conduction edge passes over up to as many empty levels that are spread over fewer than ten atoms.", "run_times": ["r²SCAN and HSE06 on the channel's crystal in our DFT code (8 atoms): 40 s on 16 vCPUs (AMD EPYC).", "melt, quench and vibrations of the glass with PET-MAD, 6 runs (152 atoms): 3,662 to 5,825 s each on 4 vCPUs (AMD EPYC).", "r²SCAN relaxation of the glass in our DFT code, 6 runs (152 atoms): 61 to 230 s each on 16 vCPUs (AMD EPYC, Intel Xeon).", "levels of the glass in our DFT code, once with HSE06 and twice with dielectric-dependent PBE0, 6 runs (152 atoms): 126 to 235 s each on 16 vCPUs (AMD EPYC, Intel Xeon).", "melt and quench of the insulator on the channel with PET-MAD, 10 runs (280 atoms): 759 to 4,358 s each on 16 vCPUs (AMD EPYC, Intel Xeon).", "r²SCAN relaxation of the stack in our DFT code, 10 runs (280 atoms): 106 to 469 s each on 16 vCPUs (AMD EPYC, Intel Xeon)."]}